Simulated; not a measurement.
{"formula": "Sc2CuAl", "space_group": "Fm-3m", "property": "Bader charges", "method": {"name": "r²SCAN, with Bader's analysis of the density", "program": "our DFT code", "known_error": "In our tests on over 100 crystals, our DFT code's and VASP's mean charges of an element differed by 0.01 e in the median, and by about 0.3 e at most, in perchlorates, where our DFT code's match a calculation with all the electrons."}, "notes": ["A Bader charge is not an oxidation state: in a salt it's usually smaller, and in an alloy it also counts how the atoms share the space.", "Our own script averages the atoms' charges, and gives any maximum of the density on a bond between two like atoms of a non-metal or metalloid to those atoms.", "Electrons between the atoms, as in an electride, count as an atom's unless the density has a maximum there."], "caution": "The crystal's structure or ground state is in some doubt; see the notes after the results.", "values": {"mean_charges_e": {"Sc": 1.43, "Cu": -1.32, "Al": -1.54}, "mean_basin_volumes_Å3": {"Sc": 12.2, "Cu": 22.6, "Al": 27.0}}, "structure": {"cell": {"a": 6.66}, "sites": [["Sc", "8c", 0.25, 0.25, 0.25], ["Cu", "4a", 0, 0, 0], ["Al", "4b", 0.5, 0.5, 0.5]], "relaxed_in": "r²SCAN", "starting_structure": "a calculated one from the Materials Project"}, "ground_state": {"method": "r²SCAN", "program": "our DFT code", "energy_above_hull_meV_per_atom": 43, "magnetic_order": "none"}, "notes_on_the_results": {"notes": ["The remaining notes are on the crystal's structure and ground state.", "Another structure of this formula, one from Alexandria in space group P4/mmm, lies 30 meV per atom below the crystal."]}, "run_times": {"this_property": ["Our DFT code, r²SCAN single point with Bader charges (4 atoms, 14×14×14 k-mesh): 9 s on 4 vCPUs (Intel Xeon)."]}}